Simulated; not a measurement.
{"subject": "A step of wet etching: the Si–O bond of Si(CH₃)₃–OH, attacked in water by HF, with 3 further water molecules", "context": "The cluster is a free molecule that stands for one site of a low-k organosilicate, with no lattice to hold it. The etchant is met in dilute HF. Clusters and etchants are crossed systematically, so this needn't be a workable etch, and one step's rate isn't a film's etch rate.", "cluster_smiles": "C[Si:1](C)(C)[OH:2]", "etchant_smiles": "[FH:3]", "numbered_atoms": "1 is the centre, 2 leaves it, and 3 or an atom like it attacks. Protons on N, O, S and halogens are free to move, so the names are of the starting forms.", "total_charge": 0, "method": {"search": "A learned potential (OrbMol-v2), with a correction for the solvent that we fitted to DFT, searched at random for the complexes, intermediates and saddles, with protons passing directly or by way of the other molecules. It kept only paths on which the named etchant breaks the named bond, though a water may bind the centre too, and which leave the cluster's other bonds whole. So an attack by another of the molecules, on another bond or on a capping group may be faster. Most of that search ran on a quicker network that we taught to copy the potential, which then refined the lowest. All structures are closed shells, so no path by way of radicals, or of the solid's own electrons and holes, was searched.", "structures_and_vibrations": "B3LYP-D4 in PySCF, in a C-PCM continuum of water with SMD's radii (but at least 2 Å for metals), then converged the lowest candidates, followed each saddle downhill to both its ends by relaxations in short steps, and gave the vibrations, by differences of its forces. Its basis is def2-SVP on H to F, and def2-TZVP on heavier atoms without the main groups' f functions, with diffuse functions on N, chalcogens and halogens. Every structure, vibration and energy here is from DFT or beyond. ", "energies": "Final energies are single points by PySCF, in the def2-TZVPD basis with density fitting, in SMD's continuum of water at 25 °C, with SMD18's radii for Br and I and at least 2 Å for each metal. Elements past Kr have def2's scalar-relativistic core potentials, and there is no other relativity, no spin–orbit coupling and no counterpoise correction. The second continuum is C-PCM, with 1.2 times the van der Waals radii (1.32 Å for H, and at least 2.4 Å for metals) and no surface tensions. The values in a vacuum are on the same structures. There most ions with two or more negative charges don't bind their last electrons, which only the basis holds in. CCSD(T) is a composite estimate of its basis limit in a vacuum, with ωB97M-V's solvation energy added: Hartree–Fock in quadruple zeta, MP2's correlation extrapolated from triple and quadruple zeta (both by PySCF), and Psi4's DLPNO-CCSD(T) less its local MP2 in triple zeta, with its normal cut-offs, but for a tight one on pairs and looser ones on triples. The bases are jun-cc-pV(n+d)Z for H, B to F and Al to Cl, cc-pwCVnZ for the d block, and aug-cc-pwCVnZ less its highest diffuse shell for the heavier p block, with core potentials from Cu on. The d block's outer cores and the heavier p block's d shells are correlated, and other cores are frozen. On 14 small reactions of ours, the local approximation was 0.014 eV (0.6% of their mean size) from canonical CCSD(T) on average, and at most 0.04 eV (3%), and bound every complex a little too weakly.", "charges_and_bond_orders": "Charges, Wiberg's bond orders (both in intrinsic atomic orbitals) and frontier levels are ωB97M-V's in SMD. Atoms are numbered by their lines in that point's own structure, and angles are in degrees.", "free_energies": "A free energy adds to each method's energy the zero-point and thermal terms of a rigid rotor and harmonic oscillator, with Grimme's free-rotor entropy for soft modes, at 1 mol/L. Each state is the lowest arrangement that was found for it, with no symmetry number or entropy of conformers, so values are for one bond. Changes of conformer and of hydrogen bonds, the moves of protons away from an intermediate's centre or within the reactants' and products' complexes, and a metal's uptake of water are all taken to be fast.", "barriers_and_rates": "The barrier is the largest rise in free energy along the path, from the separate reactants, their complex, or any intermediate that is reached before that rise's top. B3LYP-D4, with estimated thermal terms, judges which minima off the path are so reached. But where such a minimum seemed deep enough to raise the barrier, and its way in lay within about 30 kJ/mol of that top, ωB97M-V at 25 °C settles it for all methods. Every method's barrier is along the path that is lowest by ωB97M-V, which needn't be its own lowest. Rates are Eyring's, with no tunnelling or recrossing. The continuum is that of pure water at 25 °C at every temperature, which is a rough stand-in for a hot or concentrated bath, and its own entropy is counted in the energy. Bringing molecules together costs a gas's entropy here, so a barrier from the separate reactants probably grows too fast with temperature, by roughly 15 kJ/mol in 100 K, and these rates give no reliable activation energy."}, "known_errors": "These calculations missed their check against measurements, in every method. On 31 measured rates of molecules in water, ωB97M-V's barriers are 13 kJ/mol (17%) off on average, which is over a hundredfold in rate. It orders 49 of 53 clearly different pairs of molecules' rates rightly, but its differences are about as far off as the measured ones are large. Against 19 etch rates of Si, Ge and their compounds, each taken as one site's barrier, it's 27 kJ/mol (30%) off, and orders only 16 of 21 clear pairs rightly, so it doesn't predict selectivities. Its 22 activation energies are 30 kJ/mol (51%) too low on average. No molecule tested an oxidation, fluoride's attack on Si, or any bond of Si or Ge but Si–O, and nothing tested HfO₂, ZrO₂, a low-k film or any III–V compound but AlN. For Si–O bonds, ωB97M-V's barriers are 13 kJ/mol (19%) too high on average for four methylsiloxanes with H₃O⁺ and OH⁻, but 30 (30%) too low against six etch rates of silica. In our own tests, three new searches in place of the one, with an earlier and less thorough way of following them up, moved 102 barriers by 4 kJ/mol (6%) on average, 13 of them by over 10, and by at most 26. Converging and vibrating the structures again in a triple-zeta basis on every atom moved 21 smaller cases' barriers by 1.2 kJ/mol (1.4%) on average, and by at most 4. The forces leave out the grid's response. Adding it, on a finer grid, moved 34 structures' free energies by 0.3 kJ/mol on average (0.4% of a typical barrier), and by at most 3.", "separate_reactants": {"about": "The zero of every level is the cluster alone at 1 mol/L, and the etchant together with its waters at 1 mol/L, each in the continuum.", "cluster": {"centre": "Si2", "centre's_charge": 1.61, "centre's_neighbours": [{"atoms": "Si2–O5", "group": "OH, which leaves", "length_ang": 1.684, "bond_order": 0.73, "charge": -0.92, "hydrogen_bonds_accepted": 0}, {"atoms": "Si2–C1", "group": "CH₃", "length_ang": 1.867, "bond_order": 0.82, "charge": -0.92, "angle_from_the_leaving_atom": 109}, {"atoms": "Si2–C3", "group": "CH₃", "length_ang": 1.862, "bond_order": 0.84, "charge": -0.91, "angle_from_the_leaving_atom": 104}, {"atoms": "Si2–C4", "group": "CH₃", "length_ang": 1.867, "bond_order": 0.82, "charge": -0.92, "angle_from_the_leaving_atom": 109}], "highest_filled_eV": -10.185, "lowest_empty_eV": 0.965}, "etchant_with_its_waters": {"molecules": "HF + 3 H₂O", "highest_filled_eV": -11.694}}, "mechanism": "direct: no adduct of the new group was found to lie on the path", "lowest_path_found": [{"point": "the reactants' complex", "molecules": "SiC₃H₁₀O + HF + 3 H₂O", "free_energy_at_25_C_kJ_per_mol": {"ωB97M-V": 24.5, "PBE0-D3(BJ)": 19.3, "r²SCAN-D4": 19.9, "LC-ωPBE-D3(BJ)": 23.2, "CCSD(T)": 27.0, "ωB97M-V in C-PCM": 24.8}, "energy_without_thermal_terms_by_ωB97M-V_kJ_per_mol": -28.3, "centre": "Si2", "centre's_charge": 1.59, "centre's_neighbours": [{"atoms": "Si2–O5", "group": "OH, which leaves", "length_ang": 1.683, "bond_order": 0.72, "charge": -0.89, "hydrogen_bonds_accepted": 1}, {"atoms": "Si2–C1", "group": "CH₃", "length_ang": 1.863, "bond_order": 0.84, "charge": -0.91, "angle_from_the_leaving_atom": 105}, {"atoms": "Si2–C3", "group": "CH₃", "length_ang": 1.868, "bond_order": 0.81, "charge": -0.92, "angle_from_the_leaving_atom": 109}, {"atoms": "Si2–C4", "group": "CH₃", "length_ang": 1.867, "bond_order": 0.83, "charge": -0.91, "angle_from_the_leaving_atom": 109}]}, {"point": "saddle 1", "what": "Between the two ends of its descents, Si2–F6 forms and Si2–O5 breaks.", "unstable_mode_per_cm": "49i", "that_mode_mostly_changes": ["Si2–F6"], "free_energy_at_25_C_kJ_per_mol": {"ωB97M-V": 97.5, "PBE0-D3(BJ)": 100.5, "r²SCAN-D4": 97.8, "LC-ωPBE-D3(BJ)": 95.2, "CCSD(T)": 107.6, "ωB97M-V in C-PCM": 119.3}, "energy_without_thermal_terms_by_ωB97M-V_kJ_per_mol": 56.6, "centre": "Si2", "centre's_charge": 1.57, "centre's_neighbours": [{"atoms": "Si2–O5", "group": "OH₂, which leaves", "length_ang": 1.81, "bond_order": 0.51, "charge": -0.69, "hydrogen_bonds_accepted": 0}, {"atoms": "Si2–C1", "group": "CH₃", "length_ang": 1.851, "bond_order": 0.88, "charge": -0.89, "angle_from_the_leaving_atom": 99}, {"atoms": "Si2–C3", "group": "CH₃", "length_ang": 1.853, "bond_order": 0.87, "charge": -0.91, "angle_from_the_leaving_atom": 103}, {"atoms": "Si2–C4", "group": "CH₃", "length_ang": 1.851, "bond_order": 0.88, "charge": -0.9, "angle_from_the_leaving_atom": 99}, {"atoms": "Si2–F6", "group": "F", "length_ang": 2.988, "bond_order": 0.05, "charge": -0.74, "hydrogen_bonds_accepted": 2, "angle_from_the_leaving_atom": 177}], "other_imaginary_modes_counted_as_real_per_cm": ["64i"]}, {"point": "the products' complex", "molecules": "SiC₃H₉F + 4 H₂O", "free_energy_at_25_C_kJ_per_mol": {"ωB97M-V": 1.5, "PBE0-D3(BJ)": 3.3, "r²SCAN-D4": 2.7, "LC-ωPBE-D3(BJ)": 5.6, "CCSD(T)": 1.0, "ωB97M-V in C-PCM": 5.8}, "energy_without_thermal_terms_by_ωB97M-V_kJ_per_mol": -50.0, "centre": "Si2", "centre's_charge": 1.65, "centre's_neighbours": [{"atoms": "Si2–O5", "group": "OH₂, which leaves", "length_ang": 4.501, "bond_order": 0, "charge": -0.79, "hydrogen_bonds_accepted": 1}, {"atoms": "Si2–C1", "group": "CH₃", "length_ang": 1.856, "bond_order": 0.84, "charge": -0.92}, {"atoms": "Si2–C3", "group": "CH₃", "length_ang": 1.856, "bond_order": 0.85, "charge": -0.92}, {"atoms": "Si2–C4", "group": "CH₃", "length_ang": 1.856, "bond_order": 0.84, "charge": -0.92}, {"atoms": "Si2–F6", "group": "F", "length_ang": 1.664, "bond_order": 0.58, "charge": -0.58, "hydrogen_bonds_accepted": 1}], "imaginary_modes_counted_as_real_per_cm": ["27i"]}], "barrier": {"at_25_C_kJ_per_mol": {"ωB97M-V": 97.5, "PBE0-D3(BJ)": 100.5, "r²SCAN-D4": 97.8, "LC-ωPBE-D3(BJ)": 95.2, "CCSD(T)": 107.6, "ωB97M-V in C-PCM": 119.3}, "range_over_the_methods_kJ_per_mol": 24.1, "that_range_as_percent_of_ωB97M-V's_barrier": 25, "by_ωB97M-V_it_runs": "from the separate reactants to saddle 1", "its_parts_by_ωB97M-V_kJ_per_mol": {"energy_in_a_vacuum": 231.4, "the_continuum": -174.8, "zero_point_energy": 0.5, "thermal_enthalpy": 5.8, "minus_T_times_entropy": 34.6}, "the_same_rise_by_the_structures'_B3LYP-D4_kJ_per_mol": 95.8}, "rates": [{"celsius": 25, "barrier_by_ωB97M-V_kJ_per_mol": 97.5, "log10_of_the_rate_per_second_with_1_mol_per_L_of_etchant": {"ωB97M-V": -4.3, "PBE0-D3(BJ)": -4.8, "r²SCAN-D4": -4.3, "LC-ωPBE-D3(BJ)": -3.9, "CCSD(T)": -6.1, "ωB97M-V in C-PCM": -8.1}, "log10_of_the_dilute_rate_constant_from_the_separate_reactants_by_ωB97M-V_L_per_mol_s": -4.3}, {"celsius": 80, "barrier_by_ωB97M-V_kJ_per_mol": 105.5, "log10_of_the_rate_per_second_with_1_mol_per_L_of_etchant": {"ωB97M-V": -2.7, "PBE0-D3(BJ)": -3.2, "r²SCAN-D4": -2.8, "LC-ωPBE-D3(BJ)": -2.4, "CCSD(T)": -4.2, "ωB97M-V in C-PCM": -6.0}}], "net_reaction": {"about": "That bond's reaction with the neutral reagent, between separate molecules in the continuum with no explicit water, each at 1 mol/L but for water, which is pure. Against eight measured equilibria, ωB97M-V's net reactions are 28 kJ/mol (109%) too favourable for the four in which HF replaces a borate's OH, and 6 (47%) off on average for the rest. Against the NBS tables (Wagman et al., J. Phys. Chem. Ref. Data 11, Suppl. 2, 1982), ωB97M-V in SMD hydrates a lone HF 14 kJ/mol (43%) too weakly, and a water 4 kJ/mol (16%) too strongly, which by itself makes the side with HF too high.", "smiles": "C[Si](C)(C)O + F >> C[Si](C)(C)F + O", "free_energy_at_25_C_kJ_per_mol": {"ωB97M-V": -44.4, "PBE0-D3(BJ)": -42.7, "r²SCAN-D4": -46.2, "LC-ωPBE-D3(BJ)": -43.6, "CCSD(T)": -43.5, "ωB97M-V in C-PCM": -41.5}, "energy_without_thermal_terms_by_ωB97M-V_kJ_per_mol": -53.0}, "other_saddles_or_held_points": {"about": "These are the structures' own B3LYP-D4 energies, with no thermal terms, above the reactants' complex. None is on the paths above.", "list": [{"between": ["the reactants' complex", "an adduct"], "is_a_saddle": true, "energy_kJ_per_mol": 89.8, "changing_bonds_ang": ["Si–F 2.18", "O–H 1.08", "O–H 1.40"]}, {"between": ["the products' complex", "an adduct"], "is_a_saddle": true, "energy_kJ_per_mol": 92.4, "changing_bonds_ang": ["Si–O 1.96", "Si–F 1.79"]}, {"between": ["the products' complex", "an adduct"], "is_a_saddle": true, "energy_kJ_per_mol": 92.8, "changing_bonds_ang": ["Si–O 1.85", "O–H 1.55", "O–H 1.12", "O–H 1.33", "O–H 1.03"]}]}, "starts_in_the_search": 9187, "series": ["Si–OH, with OH or CH₃ on the centre, in which what changes is the number of CH₃ groups on the centre", "Si(CH₃)₃–OH with each etchant"], "structures_ang": {"the separate cluster": ["C 0.911 1.222 0.912", "Si -0.200 0.143 -0.131", "C 0.673 -0.459 -1.662", "C -0.860 -1.277 0.886", "O -1.486 1.062 -0.714", "H 0.367 1.624 1.784", "H 1.302 2.073 0.330", "H 1.771 0.643 1.290", "H 1.034 0.386 -2.272", "H 1.545 -1.077 -1.388", "H 0.004 -1.074 -2.286", "H -1.527 -1.919 0.288", "H -0.032 -1.901 1.262", "H -1.428 -0.909 1.757", "H -2.073 1.462 -0.056"], "the reactants' complex": ["C -2.101 -0.959 -1.580", "Si -0.630 0.115 -1.191", "C 0.928 -0.904 -1.033", "C -0.398 1.463 -2.461", "O -0.982 0.819 0.297", "F 2.543 0.613 2.525", "O 1.399 -1.497 2.596", "O 0.961 2.453 1.260", "O -1.179 -0.924 2.362", "H -1.956 -1.483 -2.539", "H -3.024 -0.360 -1.655", "H -2.250 -1.722 -0.797", "H 1.773 -0.282 -0.694", "H 1.202 -1.348 -2.005", "H 0.793 -1.724 -0.309", "H -0.174 1.030 -3.450", "H 0.440 2.125 -2.185", "H -1.305 2.082 -2.556", "H -0.298 1.450 0.644", "H -1.183 -0.288 1.598", "H 1.651 -2.033 1.826", "H 0.412 -1.334 2.500", "H 1.469 2.843 0.531", "H 1.584 1.835 1.700", "H 2.054 -0.298 2.543", "H -1.727 -1.671 2.074"], "saddle 1": ["C 0.640 -1.395 0.974", "Si 0.283 -0.039 -0.236", "C 0.708 1.682 0.305", "C -1.206 -0.191 -1.325", "O 1.564 -0.397 -1.463", "F -1.914 0.409 1.739", "O -0.412 0.831 3.755", "O -2.888 -1.931 1.457", "O 1.727 0.952 -3.568", "H 1.701 -1.366 1.271", "H 0.025 -1.279 1.876", "H 0.431 -2.380 0.527", "H -0.045 2.060 1.010", "H 0.744 2.355 -0.567", "H 1.694 1.701 0.798", "H -1.099 0.463 -2.205", "H -1.330 -1.228 -1.675", "H -2.108 0.107 -0.775", "H -0.993 0.654 2.950", "H 1.632 0.172 -2.345", "H 1.077 0.655 -4.227", "H -2.149 -2.490 1.179", "H 2.463 -0.620 -1.161", "H -2.486 -1.013 1.565", "H 0.430 0.404 3.546", "H 1.514 1.886 -3.404"], "the products' complex": ["C -2.205 -1.109 0.831", "Si -0.419 -1.159 1.334", "C -0.068 -2.437 2.633", "C 0.729 -1.264 -0.119", "O -1.333 2.023 -1.715", "F -0.109 0.308 2.056", "O 2.506 1.800 -1.102", "O 0.826 1.169 -3.188", "O 0.349 2.588 0.407", "H -2.864 -0.967 1.703", "H -2.391 -0.293 0.115", "H -2.483 -2.059 0.343", "H -0.718 -2.299 3.512", "H -0.254 -3.446 2.226", "H 0.982 -2.391 2.964", "H 1.780 -1.150 0.193", "H 0.500 -0.484 -0.862", "H 0.623 -2.246 -0.610", "H -0.622 1.684 -2.315", "H -1.894 1.255 -1.530", "H 1.782 2.081 -0.485", "H 2.856 0.981 -0.720", "H 1.510 1.386 -2.505", "H 1.039 1.728 -3.950", "H 0.200 1.896 1.075", "H -0.323 2.404 -0.294"]}, "run_times": ["search by a learned potential (OrbMol-v2) plus a model of solvation (26 atoms): 940 s on 32 vCPUs (AMD EPYC).", "convergence of saddles, with the descents to their ends, by B3LYP-D4 in C-PCM water, in PySCF, 5 runs (26 atoms): 490 to 676 s each on 8 vCPUs (AMD EPYC).", "relaxation of the lowest candidates by B3LYP-D4 in C-PCM water, in PySCF, 2 runs (26 atoms): 278 to 279 s each on 8 vCPUs (AMD EPYC).", "vibrations by B3LYP-D4 in C-PCM water, in PySCF, 3 runs (26 atoms): 445 to 664 s each on 16 vCPUs (AMD EPYC).", "def2-TZVPD single points in PySCF, in four functionals in SMD water, and in ωB97M-V also in C-PCM and a vacuum, 12 runs (2 to 26 atoms): 11 to 727 s each on 4 vCPUs (AMD EPYC, Intel Xeon).", "search by a learned potential (OrbMol-v2) plus a model of solvation, 3 runs (11 to 15 atoms): 19 to 238 s each on 16 vCPUs (AMD EPYC, Intel Xeon).", "relaxation of the lowest candidates by B3LYP-D4 in C-PCM water, in PySCF, 5 runs (2 to 15 atoms): 12 to 117 s each on 4 vCPUs (AMD EPYC).", "vibrations by B3LYP-D4 in C-PCM water, in PySCF, 5 runs (2 to 15 atoms): 7 to 264 s each on 4 vCPUs (AMD EPYC).", "search by a learned potential (OrbMol-v2) plus a model of solvation, 2 runs (2 to 3 atoms): 10 to 11 s each on 4 vCPUs (AMD EPYC)."]}